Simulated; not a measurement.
{"formula": "ScZrMoO6", "space_group": "P4_2nm", "property": "magnetic ground state among collinear orders", "method": {"name": "r²SCAN+U (U = 2.7 eV on Mo)", "program": "dft", "known_error": "On oxides and halides with a U in our tests, it told rightly whether a magnet has a net moment or is an antiferromagnet in 158 of 184, missed measured ordered moments by 0.3 μB on average, and gave an order to 10 of 11 that really have none. Its competing phases and elements may have used one too. Put on one zero, their energies agreed within 0.13 meV per atom in nine of ten, but about one magnetic run in fifty ended in another state."}, "notes": ["The moments are spins alone, and a site's is that within a sphere whose radius is about 0.4 of its atom's shortest bond. That holds only a third to three quarters of a 4d or 5d ion's spin.", "A label such as O3 counts that element's sites, in the structure's order.", "The gap in r²SCAN+U may be too narrow, but a U on Mo or W can also open a gap in a crystal that is really a metal.", "A U can give moments to a compound with one d electron that really has none, as it does the metal SrVO₃, and VO₂, whose ions really pair."], "caution": "Some of these results are doubtful; see the notes after them.", "values": {"magnetic_order": "antiferromagnetic", "kind_of_order_is_decided_in_this_method": true, "net_moment_μB_per_formula_unit": 0.0, "site_moments_μB": {"Mo": [0.55, -0.55], "O3": [0.03, -0.03]}, "list_of_orders": [{"order": "the ground state's order (spins opposed in half of the Mo–Mo pairs at 4.75 Å and half at 5.86 Å)", "energy_meV_per_magnetic_atom": -1.4}, {"order": "parallel spins", "energy_meV_per_magnetic_atom": 0}, {"order": "spins opposed in none of the Mo–Mo pairs at 4.75 Å and half at 5.86 Å", "energy_meV_per_magnetic_atom": 0.4}, {"order": "spins opposed in all of the Mo–Mo pairs at 4.75 Å and half at 5.86 Å", "energy_meV_per_magnetic_atom": 0.8}]}, "structure": {"cell": {"a": 4.751, "c": 9.599}, "sites": [["Sc", "2a", 0, 0, 0], ["Zr", "2a", 0, 0, 0.3408], ["Mo", "2a", 0, 0, 0.6703], ["O", "4c", 0.1926, 0.1926, 0.8297], ["O", "4c", 0.1921, 0.1921, 0.509], ["O", "4c", 0.2143, 0.2143, 0.1713]], "relaxed_in": "r²SCAN+U (U = 2.7 eV on Mo)", "starting_structure": "a calculated one from the Alexandria database"}, "ground_state": {"method": "r²SCAN+U", "program": "dft", "energy_above_hull_meV_per_atom": 57}, "notes_on_the_results": {"notes": ["By their coarse meshes of k-points, the list's energies can be several meV off.", "Spins are opposed in half of the Mo–Mo pairs at 4.75 Å and in half at 5.86 Å. The spins form (100) layers 2.4 Å apart, two up and two down.", "This is the lowest state found from eight collinear starts. The list's distances and energies, per Mo, are from rougher runs with fewer k-points, on the structure relaxed from parallel spins. With the full k-points, and relaxed only where that promised a gain, this state lies 1.4 meV per Mo below parallel spins. Relaxing this order promised next to no gain, so its structure is the one to which the parallel start relaxed. The list leaves out further states, from +0.9 up.", "The electrons with a U may settle in several states, and this is the lowest that a search found in this cell."]}}